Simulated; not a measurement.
{"formula": "LiYAuGa", "space_group": "F-43m", "property": "effective masses", "method": {"name": "r²SCAN without spin–orbit coupling or phonons, as the bare bands' conductivity masses, averaged over each edge's carriers at 300 K", "program": "The DFT code and BoltzTraP2 26.3.1", "known_error": "In our tests against HSE06 with spin–orbit coupling, r²SCAN's mean masses were 8% off for the electrons of 12 semiconductors and 13% off for the holes of nine, which were mostly too light."}, "notes": ["The distance to the next band is the least at one k-point, among the states within 0.1 eV of the edge.", "Spin–orbit coupling on its heavy atoms can change the masses markedly.", "Coordinates of k are in the reciprocal axes of the conventional cell.", "The remaining notes are on the crystal's structure and ground state.", "In an intermetallic compound, boride, carbide or silicide of a transition metal, the gap in r²SCAN can be too wide as well as too narrow."], "values": {"electron_mass_mₑ": 0.54, "electron_density_of_states_mass_mₑ": 2.2, "effective_density_of_conduction_states_at_300_K_per_cm3": 8.2e+19, "conduction_bottom_at": "X", "distance_to_the_next_conduction_band_eV": 2.18, "hole_mass_mₑ": 0.29, "hole_density_of_states_mass_mₑ": 1.7, "effective_density_of_valence_states_at_300_K_per_cm3": 5.4e+19, "valence_top_at": "near k = (0.27, 0.27, 0)", "distance_to_the_next_valence_band_eV": 0.47}, "structure": {"cell": {"a": 6.633}, "sites": [["Li", "4a", 0, 0, 0], ["Y", "4c", 0.25, 0.25, 0.25], ["Au", "4b", 0.5, 0.5, 0.5], ["Ga", "4d", 0.75, 0.75, 0.75]], "relaxed_in": "r²SCAN", "starting_structure": "a calculated one from the Open Quantum Materials Database"}, "ground_state": {"method": "r²SCAN", "program": "dft", "energy_above_hull_meV_per_atom": 44, "magnetic_order": "none"}, "run_times": {"this_property": ["r²SCAN single point with band energies, 7 runs (4 atoms, 7×7×7 k-mesh): from 4 s (bands at 1 k-point) to 17 s (bands at 320 k-points) on 4 vCPUs (Intel Xeon), summing to 73 s.", "BoltzTraP2, band interpolation and Boltzmann transport (4 atoms, 4 bands, 626 irreducible k-points): 33 s on 4 vCPUs (AMD EPYC).", "Together these used 7.1 vCPU-minutes."]}}